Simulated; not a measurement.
{"formula": "Ca2NiRhO6", "space_group": "C2/m", "property": "orbital make-up of the electronic states", "method": {"name": "r²SCAN+U (U = 2.4 eV on Ni), with Löwdin's projections of the states", "program": "our DFT code", "known_error": "In our tests on eleven compounds of Cr to Ni, VASP's U, which acts on other orbitals than our DFT code's, gave the d states 1 to 9 points more of the valence edge, in one made the lowest empty state another band's, and moved the d states' centre up by up to 0.4 eV and the anion's p down by up to 0.6 in the five where those were compared, while another choice of orbitals often changes a share by 10 to 60% of itself."}, "notes": ["Our DFT code projects the states on free atoms' orbitals, made orthogonal by Löwdin's method, and our own script averages over energy, so counts and shares are approximate.", "A shell's centre is the mean energy of the middle 80% of its filled states, over all its element's atoms, and its marks are the means around their 10% and 90% points. Its count includes its share of the bonds, so a formally empty shell has one too.", "What a shell has below the lowest energy that is counted, as in the 2s bands of N, O and F, is left out, so its count can be short.", "Energies are from the valence-band top, and states are counted down to −12 eV. A shell may have gaps between its marks, so its centre is a mean and needn't be a level. Weight in a distant band can pull a mark far out, and the centre too.", "The U lowers the filled states of the shell that it acts on and raises the empty ones, so these figures depend on its size.", "The shares of the highest filled and the lowest empty state are means over any states that are degenerate with them. Those within 0.3 eV can differ, since a flatter band nearby can outweigh that state.", "The rest of the states lies in shells that aren't named, such as most elements' outer s, or in no orbital, as between the atoms. Most metals' empty p shells aren't projected on, so their neighbours' counts and shares take in part of that weight.", "The empty d shell of Ca is projected on for the shares, and not for the counts.", "The d shell of Ca is wide enough to take in part of the neighbours' states, so its weight in the filled states can be too high.", "The remaining notes are on the crystal's structure and ground state.", "r²SCAN+U can choose the wrong magnetic order, or give one to a crystal that really has none."], "caution": "The crystal's structure or ground state is in some doubt; see the notes after the results.", "structure": {"cell": {"a": 9.334, "b": 5.391, "c": 5.475, "beta": 125.25}, "sites": [["Ca", "4i", 0.25, 0, 0.7354], ["Ni", "2a", 0, 0, 0], ["Rh", "2d", 0, 0.5, 0.5], ["O", "4i", 0.2575, 0, 0.1607], ["O", "8j", 0.0537, 0.2527, 0.3109]], "relaxed_in": "r²SCAN+U (U = 2.4 eV on Ni)", "starting_structure": "a calculated one from the Alexandria database"}, "values": {"filled_shells": {"Ni 3d": {"electrons_per_atom": 8.1, "centre_eV": -2.84, "lower_mark_eV": -5.3, "upper_mark_eV": -0.7}, "Rh 4d": {"electrons_per_atom": 6.5, "centre_eV": -4.88, "lower_mark_eV": -6.5, "upper_mark_eV": -0.9}, "O 2p": {"electrons_per_atom": 5.0, "centre_eV": -2.54, "lower_mark_eV": -5.7, "upper_mark_eV": -0.6}}, "shares_within_0.3_eV_of_the_valence_band_top_percent": {"O 2p": 72, "Ni 3d": 17, "Rh 4d": 7, "Ca 3d": 2, "the rest": 3}, "shares_within_0.3_eV_of_the_conduction_band_bottom_percent": {"O 2p": 46, "Rh 4d": 43, "Ni 3d": 4, "Ca 3d": 3, "the rest": 4}, "shares_of_the_highest_filled_state_percent": {"O 2p": 74, "Ni 3d": 12, "Rh 4d": 11, "Ca 3d": 1, "the rest": 2}, "shares_of_the_lowest_empty_state_percent": {"Rh 4d": 49, "O 2p": 36, "Ni 3d": 6, "Ca 3d": 4, "the rest": 5}}, "ground_state": {"method": "r²SCAN+U", "program": "our DFT code", "energy_above_hull_meV_per_atom": 47, "magnetic_order": "antiferromagnetic"}, "notes_on_the_results": {"notes": ["The remaining notes are on the crystal's structure and ground state.", "Another structure of this formula, one from Alexandria in space group P2_1/c, lies 24 meV per atom below the crystal.", "In its magnetic order, a distortion shifts atoms by up to 0.03 Å, which is averaged out in the structure that is given.", "The electrons with a U may settle in several states, and this is the lowest that a search found in this cell.", "The crystal has moments on Rh, which has no U, and in our tests on such compounds the gap in r²SCAN+U was typically a third of HSE06's.", "The ground state leaves out spin–orbit coupling, which is strong on Rh, and can change or remove the moments, and with them the order and any gap."]}, "run_times": {"this_property": ["Our DFT code, r²SCAN+U single point with density of states, 2 runs (20 atoms, 196 k-points, 1,008-point k-mesh for the density of states, spin-polarised): 82 s to 2.4 min each on 16 vCPUs (AMD EPYC).", "Of these, the runs added for the analysis of the shells (methods run: r²SCAN+U) used 22 vCPU-minutes.", "Of these, the runs added for the analysis of the band edges (methods run: r²SCAN+U) used 39 vCPU-minutes.", "A calculation may also rest on runs that weren't added for it."]}}